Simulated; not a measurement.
{"formula": "NbV6Ru5", "space_group": "Cmmm", "property": "Bader charges", "method": {"name": "r²SCAN, with Bader's analysis of the density", "program": "our DFT code", "known_error": "In our tests on over 100 crystals, our DFT code's and VASP's mean charges of an element differed by 0.01 e in the median, and by about 0.3 e at most, in perchlorates, where our DFT code's match a calculation with all the electrons."}, "notes": ["Sites are numbered by element in the order of the structure's list, and are given only where an element's atoms differ by 0.05 e or more.", "A Bader charge is not an oxidation state: in a salt it's usually smaller, and in an alloy it also counts how the atoms share the space.", "Our own script averages the atoms' charges, and gives any maximum of the density on a bond between two like atoms of a non-metal or metalloid to those atoms.", "Electrons between the atoms, as in an electride, count as an atom's unless the density has a maximum there."], "caution": "The crystal's structure or ground state is in some doubt; see the notes after the results.", "structure": {"cell": {"a": 4.254, "b": 12.801, "c": 6.021}, "sites": [["Nb", "2a", 0, 0, 0], ["V", "4l", 0, 0.5, 0.2513], ["V", "8n", 0, 0.1661, 0.2493], ["Ru", "2d", 0, 0, 0.5], ["Ru", "4i", 0, 0.3306, 0], ["Ru", "4j", 0, 0.3323, 0.5]], "relaxed_in": "r²SCAN", "starting_structure": "a calculated one from the Alexandria database"}, "values": {"mean_charges_e": {"Nb": 0.2, "V": 0.99, "Ru": -1.22}, "charges_of_unlike_sites_e": {"V1": 0.93, "V2": 1.02, "Ru1": -1.3, "Ru2": -1.31, "Ru3": -1.1}, "mean_basin_volumes_Å3": {"Nb": 15.0, "V": 9.7, "Ru": 18.1}}, "ground_state": {"method": "r²SCAN", "program": "our DFT code", "energy_above_hull_meV_per_atom": 52, "magnetic_order": "ferromagnetic"}, "notes_on_the_results": {"notes": ["The remaining notes are on the crystal's structure and ground state.", "DFT often gives a metal weak moments that the real one lacks, so this one's may not be real."]}, "run_times": {"this_property": ["Our DFT code, r²SCAN single point with Bader charges (12 atoms, 540 k-points, spin-polarised): 40 s on 16 vCPUs (AMD EPYC)."]}}